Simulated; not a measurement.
{"title": "the first reaction of F₂ near the Ge–Si dimer bond of (*Ge)₂(*SiH)GeH, on Si₀.₅Ge₀.₅(100)-(2×1), with one H on each dimer atom", "sort": "an etchant's first reaction at a bond", "process": "chemical etching, by neutral molecules or atoms in a vacuum, with no ions, light or solvent", "equation": "the surface + F₂(g) → F (on a further Si51 and a further Ge56) + F (on its neighbour Si49), with the surface's Si51–Ge56 parted", "notation": "A star marks an atom that is bound to the rest of the solid, a dot a dangling bond, and (g) one molecule or atom in the gas.", "surface": "Si₀.₅Ge₀.₅(100)-(2×1), with one H on each dimer atom.", "molecules": ["F₂, fluorine"], "method": {"slab": "The slab was cut from the bulk crystal, with 7 atomic layers and an H-capped back. The lowest 2 layers and their H are held. For this record DFT relaxed all but the 32 held atoms of the slab's 80 (Ge₂₈Si₂₈H₂₄), in a periodic cell of 11.07 by 11.07 Å at 90° (1.22 nm²) that is 25 Å high.", "dft": "Plane-wave PAW DFT, with a cutoff of 570 eV (around which the plane waves fade out), a 2×2 mesh of k-points shifted from Γ by 0.5 and 0.5 of a step, Gaussian smearing of 0.01 eV and a dipole correction. Each gas is one molecule in a box, at the same cutoff. Structures were converged on r²SCAN+rVV10's own forces, to 0.03 eV/Å unless a doubt says otherwise, by our optimiser, in which a learned potential only chooses the next point. Each energy is then a single point with a search for lower electronic states, magnetic ones included. The values in HSE06-D3(BJ), rev-vdW-DF2 and RPBE are such single points on r²SCAN+rVV10's structures, and not those methods' own minima or saddles. RPBE has no dispersion term, so can put a state that dispersion binds, as it does a large adsorbed molecule, far too high.", "search": "Paths were searched with the potential PET-MAD (PET-MAD-S 1.6, learned from r²SCAN without spin), with D3(BJ) added. From 3 choices of reacting atoms it relaxed 80 poses with the bonds half made, tried to climb from 16 of them to saddles, and drove the bonds from 10 other starts, and found 10 paths, repeats included. The choices were of these sorts: end on; side on. One of the lowest paths was then tried in DFT. A lower path, or another reaction altogether, may exist. Any barrier between the gas and the path's start wasn't searched for in DFT. Beside those counts, a second search from 40 new starts, with another learned potential, offered DFT no further path. Paths that begin after some other reaction were refused.", "zero_point_terms": "They are harmonic, from the vibrations of 10 atoms at and around the reacting bonds, with all the others held.", "warnings": "The optimiser's points go through the program's interface for dynamics, which can warn of a trajectory's energy whenever the search jumps to an unrelated structure. A real change of electronic state at a given structure shows against its single point, and is then listed as a doubt."}, "known_errors": ["Where 17 saddles from the same search were set against experiments, mostly for small molecules on silicon and metals, r²SCAN+rVV10's energy from the gas was off by 0.38 eV on average (70% of their mean size), and too low in 16. Against seven measured activation energies of eliminations from silanes, halodisilanes and germanes in the gas, r²SCAN+rVV10 with zero-point terms was off by 0.18 eV on average (8%), and missed our mark on the changes between like reactions (0.28 eV off, or about 100% of their mean size). On those molecules ωB97M-V (7%) and CCSD(T) (5%) met our marks. The highest step of one atom's removal didn't predict the measured activation energies of eight whole etches of Si and SiO₂, and missed our mark. Three of those, all by halogens or their atoms, had a stage for which no path to a stable product was found, and the other five were off by 0.8 eV on average (about 80%).", "In a random 44 steps with a whole barrier, a harder search from another seed moved that by a mean 0.04 eV (3%), and lowered no highest saddle by over 0.05 eV, but in two it found only a barrier 0.3 or 0.5 eV (5 or 48%) higher. Of eight with a partial or stray path, it lowered one by 1.05 eV (75% of those barriers' mean). Of 11 with no barrier, it gave a saddle in one. ", "Energies are electronic ones, extrapolated to no smearing, with no zero-point, thermal or entropy terms and no spin–orbit coupling. They hold for this slab and coverage, and the slab's size wasn't varied for this case.", "Only this bond was searched, so the etchant may react more easily at another. "], "doubts": ["The alloy is one random arrangement, with each layer half Ge and every dimer Si–Ge, whereas Ge gathers at a real face.", "Some of these results are doubtful; see the notes after them."], "reacting_bonds": {"mechanism_searched": "A search for the cleavage of just this bond found no path from the whole etchant and surface. So this one asked only for one F–F bond's parting beside it, and the equation tells what followed.", "how_the_search_began": "end on", "bonds_to_break": ["F81–F82"], "pairs_that_the_search_drew_together": ["Si49–F81"]}, "outcome": "No barrier was found along this path. DFT followed it downhill to the reacted state. It starts 0.14 eV below the reactants apart, with the gas's nearest atom 2.4 Å from one of the surface's.", "values": [{"quantity": "barrier from the path's start to its end", "definition": "No saddle was found, in r²SCAN+rVV10. The other methods didn't test that.", "eV": {"r²SCAN+rVV10": 0.0}}, {"quantity": "reaction energy", "definition": "The energy of the path's end less that of the reactants apart. It's negative where the step releases energy. The product is the minimum in which this path ends, and may not be the lowest.", "eV": {"r²SCAN+rVV10": -5.94, "HSE06-D3(BJ)": -5.69, "rev-vdW-DF2": -5.76, "RPBE": -5.14}, "agreement": "The slab's 3 methods with dispersion agree on the sign, and span 0.25 eV, or 4% of r²SCAN+rVV10's value. RPBE, without dispersion, has the same sign as r²SCAN+rVV10.", "zero_point_term_to_add_eV": {"r²SCAN+rVV10": 0.05}}], "states": {"about": "All of these are r²SCAN+rVV10's, unless a key names another method. An atom's number is its place in the cell, and a bonded neighbour is any atom within about 1.3 times the sum of the covalent radii, which at a saddle can be a mere contact. Energies count from the surface before the step, with any arriving gas far away. Stiff vibrations are the harmonic ones above 1300 cm⁻¹, of the atoms around the reacting bonds alone. Bader's charges are left out where their basins were doubtful, and on a slab with covalent bonds between like atoms, where their signs can mislead. Löwdin's are on another scale, and are too positive by the electrons that their orbitals miss, as their mean shows. A slab's gap and edges are those of the whole thin slab at its k-points, surface states and underside included, so they aren't the material's own. Those points omit Γ, so they can overstate even the slab's gap, and serve only to compare states. Where a molecule has no bound empty level, its LUMO is a state of its box. The dipole is the whole cell's, and is positive where its positive end is on top.", "in_order": [{"state": "the surface before the step", "is": "a minimum", "stiff_vibrations_per_cm": [2055, 2160], "bonded_neighbours_Å": {"Si49": "H73 1.49, Si42 2.36, Ge41 2.40, Ge52 2.45"}, "loewdin_charges_e": {"Si49": 0.2, "mean of all atoms": 0.03}, "gap_eV": {"r²SCAN+rVV10": 1.68, "HSE06-D3(BJ)": 2.07}, "band_edges_from_the_vacuum_eV": {"r²SCAN+rVV10": {"highest_filled": -5.06, "lowest_empty": -3.38}, "HSE06-D3(BJ)": {"highest_filled": -5.27, "lowest_empty": -3.2}}, "dipole_e_Å": 0.01}, {"state": "the arriving gas", "is": "a molecule of F₂", "lengths_Å": {"F81–F82": 1.4}, "bonded_neighbours_Å": {"F81": "F82 1.40", "F82": "F81 1.40"}, "loewdin_charges_e": {"F81": 0.02, "F82": 0.02, "mean of all atoms": 0.02}, "homo_lumo_gap_eV": {"r²SCAN+rVV10": 4.73, "HSE06-D3(BJ)": 7.19}}, {"state": "the path's start", "is": "no minimum, but the point from which DFT's free relaxation began, as the potential's search placed it", "energy_eV": -0.14, "lengths_Å": {"F81–F82": 1.46, "Si49–F81": 3.4}}, {"state": "the path's end", "is": "a minimum", "energy_eV": -5.94, "lengths_Å": {"F81–F82": 2.9, "Si49–F81": 1.69}, "stiff_vibrations_per_cm": [2050, 2138], "bonded_neighbours_Å": {"Si49": "H73 1.49, F81 1.69, Ge41 2.43, Ge52 2.46, Si42 2.61", "F81": "Si49 1.69", "F82": "Si51 1.70, Ge56 2.12"}, "loewdin_charges_e": {"Si49": 0.68, "F81": -0.54, "F82": -0.42, "mean of all atoms": 0.03}, "gap_eV": {"r²SCAN+rVV10": 1.17, "HSE06-D3(BJ)": 1.62}, "dipole_e_Å": -0.14, "other_bonds_since_the_reactants": "Si51–F82 and Ge56–F82 formed, and Si51–Ge56 parted"}]}, "structures": {"about": "Positions in Å of the reacting groups and the atoms that hold them, with the vacuum along +z. The minima and saddles are r²SCAN+rVV10's. The slab is periodic in its plane, so two bonded atoms may be printed a cell apart.", "the path's start": "Ge41 4.23 4.08 13.96; Si42 6.99 6.84 13.85; Si49 6.06 5.08 15.13; Si51 4.99 0.46 15.13; Ge52 7.77 3.33 15.18; Ge56 3.26 2.18 15.16; H73 5.72 5.51 16.52; F81 5.08 3.98 18.20; F82 4.61 3.03 19.20", "the path's end": "Ge41 4.27 4.24 13.96; Si42 6.89 6.66 13.95; Si49 5.98 4.84 15.58; Si51 5.32 0.14 15.12; Ge52 7.88 3.33 15.23; Ge56 2.79 2.65 15.04; H73 5.94 5.93 16.60; F81 5.33 3.68 16.61; F82 4.14 1.18 15.75"}, "notes_on_the_results": {"doubts": ["By the path's end, Si51–Ge56 parted too. The search didn't ask for that, and the energies include it."]}, "run_times": ["search for the step's paths with the learned potential PET-MAD and D3(BJ), 2 runs (82 atoms): 530 to 4,850 s each on 16 vCPUs (AMD EPYC).", "starts for a second search with the learned potential PET-MAD and D3(BJ), 2 runs (82 atoms): 169 to 190 s each on 8 vCPUs (AMD EPYC, Intel Xeon).", "searches for saddles and their ends with a learned potential, and not DFT, 2 runs (82 atoms): 32 to 173 s each on one shared H100.", "r²SCAN+rVV10 relaxation, with the learned potential PET-MAD choosing the steps, 5 runs (80 to 82 atoms): 38 to 123 s each on 16 vCPUs (AMD EPYC, Intel Xeon).", "r²SCAN+rVV10 single point, with a search for lower electronic states, 7 runs (80 to 82 atoms): 71 to 347 s each on 16 vCPUs (AMD EPYC, Intel Xeon).", "r²SCAN+rVV10 relaxation of a molecule in the DFT code, with the learned potential PET-MAD choosing the steps (2 atoms): 16 s on 8 vCPUs (AMD EPYC).", "r²SCAN+rVV10 single point of a molecule in the DFT code, with a search for lower electronic states (2 atoms): 18 s on 8 vCPUs (AMD EPYC).", "r²SCAN+rVV10 search for saddles and their ends in the DFT code, with the learned potential PET-MAD choosing the steps, 2 runs (82 atoms): 338 to 5,080 s each on 16 vCPUs (AMD EPYC).", "search for the lowest product with the learned potential PET-MAD and D3(BJ) (82 atoms): 176 s on 16 vCPUs (AMD EPYC).", "rev-vdW-DF2 single point of a molecule in the DFT code, with a search for lower electronic states (2 atoms): 8 s on 8 vCPUs (AMD EPYC).", "RPBE single point of a molecule in the DFT code, with a search for lower electronic states (2 atoms): 5 s on 8 vCPUs (AMD EPYC).", "HSE06-D3(BJ) single point of a molecule in the DFT code, with a search for lower electronic states (2 atoms): 14 s on 8 vCPUs (AMD EPYC).", "ωB97M-V single point of a molecule in the DFT code, with a search for lower electronic states (2 atoms): 33 s on 8 vCPUs (AMD EPYC).", "rev-vdW-DF2 single point, with a search for lower electronic states, 4 runs (80 to 82 atoms): 45 to 94 s each on 16 vCPUs (AMD EPYC, Intel Xeon).", "RPBE single point, with a search for lower electronic states, 4 runs (80 to 82 atoms): 44 to 167 s each on 16 vCPUs (AMD EPYC, Intel Xeon).", "HSE06-D3(BJ) single point, with a search for lower electronic states, 2 runs (80 to 82 atoms): 22 to 25 s each on one H200.", "ωB97M-V single point, with a search for lower electronic states, 2 runs (80 to 82 atoms): 58 to 59 s each on one H100.", "r²SCAN+rVV10 force constants by finite differences in the DFT code, 4 runs (80 to 82 atoms): 892 to 1,408 s each on 16 vCPUs (AMD EPYC 9755).", "r²SCAN+rVV10 force constants by finite differences in the DFT code (2 atoms): 20 s on 8 vCPUs (AMD EPYC).", "HSE06-D3(BJ) single point, with a search for lower electronic states (82 atoms): 20 s on one H100.", "search for open lines to the bond with the learned potential PET-MAD and D3(BJ) (82 atoms): 570 s on 16 vCPUs (AMD EPYC).", "r²SCAN+rVV10 search for a direct attack in the DFT code, with the learned potential PET-MAD choosing the steps (82 atoms): 236 s on 16 vCPUs (AMD EPYC).", "search for an intact product with the learned potential PET-MAD and D3(BJ) (82 atoms): 454 s on 16 vCPUs (Intel Xeon).", "HSE06-D3(BJ) single point, with a search for lower electronic states (82 atoms): 1,541 s on 16 vCPUs (Intel Xeon).", "ωB97M-V single point, with a search for lower electronic states (82 atoms): 5,412 s on 16 vCPUs (Intel Xeon)."]}